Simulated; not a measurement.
{"formula": "InAlP2", "space_group": "P-4m2", "property": "a dopant's or impurity's charge states, levels and formation energy", "of": {"defect": "C on P's site"}, "series": ["Guests on P's site in InAlP2 (P-4m2)", "C on P's site in different crystals"], "results": {"r²SCAN": {"method": {"name": "r²SCAN supercell at one k-point, searched from several starting structures in PBEsol, corrected for its size, and set against HSE06's band edges, with the energies of the states that are stable or nearly so from a larger supercell of 96 atoms", "program": "VASP 6.6.1 for the supercells and the alignment of the band edges, and our DFT code for the host's permittivities, gap in HSE06 and competing phases, with our own scripts for the search, the relaxations and the size correction", "known_error": "As it's run here, 23 levels of single acceptors were 0.20 eV from measured ones on average, or 48% of their mean depth, and mostly too deep. It gave no value for 1 more, which may be the harder ones. The tests of the method as it's run here weren't blind: the calculation, and our rules for which values count, were refined after results on those cases had been seen, though nothing was fitted to them. With earlier builds and no larger supercell, a blind test missed our pass mark on 15 acceptors, whose depths were 0.20 eV from measured ones on average (75% of the mean depth), and mostly too large. Formation energies were checked only for 8 interstitial 3d metals in Si, and were 0.43 eV (16%) from measured ones on average, and mostly too low.", "formation_energies": "They are VASP's, all shifted by under 0.01 eV, which is our DFT code's difference from it on single points at a charge of −1, each with its own elements. That is because VASP's PAW files here are lighter."}, "values": {"host_band_gap_in_HSE06_eV": 2.27, "stable_charges": [0, -1], "transition_levels": [{"charges": "0/-1", "rests_on": "a hydrogen-like model with r²SCAN's band mass", "above_valence_band_eV": 0.06, "below_conduction_band_eV": 2.21, "kind": "shallow acceptor"}], "formation_energy_with_fermi_level_at_valence_band_top_eV": {"0": 2.78, "-1": 2.83}, "formation_energy_with_fermi_level_in_mid_gap_eV": 1.7, "growth_for_these_energies": {"favours_the_defect": "most", "chemical_potentials_from_elements_at_0_K_eV": {"C": 0.0, "P": -0.76}, "in_equilibrium_with": ["the phases into which the crystal would decompose, in its place", "elemental C", "elemental In", "solid InP from the Materials Project"]}}, "bader_charges": {"method": "Bader's partition of r²SCAN's density in our DFT code, on VASP's structures and spins, in units of e. They are usually much smaller than formal charges.", "by_the_cell's_charge": {"−1": {"guest": -2.17, "atom_that_it_replaces": -1.59, "nearest_neighbours": [{"element": "In", "count": 2, "mean_charge": 1.03, "in_the_perfect_crystal": 0.97}, {"element": "Al", "count": 2, "mean_charge": 2.23, "in_the_perfect_crystal": 2.2}]}}}, "second_code": {"method": "Our DFT code repeated the stable states in r²SCAN as single points on VASP's structures and spins, with its own PAW files and its own energies of the elements. It then searched each for a lower electronic state, with the spin free and the atoms held. The structures, the band edges, any change in a larger supercell and any hydrogen-like estimate are taken from the first calculation, so those aren't checked.", "formation_energy_from_the_elements_in_mid_gap": {"VASP_eV": 2.46, "dft_eV": 2.46, "difference_as_percent": -0.1}, "search_by_charge": {"−1": "It found no state more than 0.05 eV lower."}}}, "HSE06": {"method": {"name": "HSE06 supercell at one k-point, with the atoms relaxed from where r²SCAN left them after a search in PBEsol, and corrected for its size, with r²SCAN's changes of energy in a larger supercell of 96 atoms", "program": "Our DFT code, after the semilocal runs in VASP 6.6.1, with our own scripts for the search, the relaxations and the size correction", "known_error": "As it's run here, 22 levels of single acceptors were 0.12 eV from measured ones on average, or 29% of their mean depth. It gave no value for 2 more, which may be the harder ones. The tests of the method as it's run here weren't blind: the calculation, and our rules for which values count, were refined after results on those cases had been seen, though nothing was fitted to them."}, "values": {"host_band_gap_eV": 2.27, "stable_charges": [0, -1], "transition_levels": [{"charges": "0/-1", "rests_on": "a hydrogen-like model with r²SCAN's band mass", "above_valence_band_eV": 0.06, "below_conduction_band_eV": 2.21, "kind": "shallow acceptor"}]}}, "DD-RSH-CAM": {"method": {"name": "DD-RSH-CAM supercell at one k-point, with the atoms relaxed from where r²SCAN left them after a search in PBEsol, and corrected for its size, with r²SCAN's changes of energy in a larger supercell of 96 atoms", "program": "Our DFT code, after the semilocal runs in VASP 6.6.1, with our own scripts for the search, the relaxations and the size correction", "known_error": "As it's run here, 20 levels of single acceptors were 0.53 eV from measured ones on average, or 122% of their mean depth, and mostly too deep. We count that as a miss. It gave no value for 4 more, which may be the harder ones. The tests of the method as it's run here weren't blind: the calculation, and our rules for which values count, were refined after results on those cases had been seen, though nothing was fitted to them."}, "values": {"stable_charges": null, "transition_levels": null}}}, "agreement": "The functionals r²SCAN and HSE06 agree that this defect can turn negative (an acceptor level), and that it is stable at a charge of 0 and −1. A level counts here however deep it is, and needn't dope the crystal. The defect has no settled list of charges in DD-RSH-CAM. The one level that can be compared is (0/−1): r²SCAN and HSE06 make it shallow by the same hydrogen-like model, and differ by under 1% of the gap. Levels that aren't settled in DD-RSH-CAM are left out of this comparison, and may differ more. These results aren't independent: the hybrids start from r²SCAN's structures and spins, or from each other's, and try no other charge, and r²SCAN takes HSE06's band edges.", "formation_energy_from_the_elements_in_mid_gap": {"about": "The guest comes from its element at 0 K, and any atom that it replaces returns to its own, so no compound limits their chemical potentials. The Fermi level is in the middle of HSE06's gap, and each method has its own lowest charge there. The elements have r²SCAN's structures and magnetic orders in each method, but for weak moments and moves worth under 0.05 eV, and any change that r²SCAN found in a larger supercell is added in each. Unless it's noted otherwise, the r²SCAN and rev-vdW-DF2 values are VASP's, shifted by our DFT code's difference from it on single points in r²SCAN. The HSE06 value comes from the same code and supercells as its levels, with no dispersion forces. The rev-vdW-DF2 value comes from single points in VASP on r²SCAN's structures and spins, at each charge within 0.5 eV of the lowest in r²SCAN. HSE06's and rev-vdW-DF2's formation energies haven't been checked against measurements.", "r²SCAN": {"program": "VASP, shifted towards our DFT code", "charge": -1, "energy_eV": 2.46}, "HSE06": {"program": "our DFT code", "charge": -1, "energy_eV": 2.61, "by_charge_with_fermi_level_at_valence_band_top_eV": {"−1": 3.75}}, "rev-vdW-DF2": {"program": "VASP, shifted towards our DFT code", "charge": -1, "energy_eV": 2.11}, "agreement": {"on_the_sign": "they agree", "spread_eV": 0.5, "spread_as_percent_of_the_mean_size": 21}}, "explaining_quantities": {"about": "These are for the first supercell, and the charges that came out stable, except those whose energy is only an estimate. Each functional relaxes from the last one's structure, and stops once it's predicted to gain under 8 meV more (16 in r²SCAN, after its first step), so distances may be a few hundredths of an Å off its own minimum, or still the last one's. One k-point can split bonds that should be equal, by as much as 6% for a soft centre in a narrow gap, and so a splitting of that size doesn't show a real distortion. A guest's move off its site may be false too. Orbitals are Kohn–Sham ones at the supercell's one k-point, which misses the band edges, and count from that functional's own valence-band top with no correction for the cell's charge, so they aren't transition levels. The nearest atoms needn't all be bonded.", "host_band_edges_on_r²SCAN's_structure_with_the_mean_potentials_aligned": {"r²SCAN": {"valence_band_top_eV": 0.0, "conduction_band_bottom_eV": 1.92}, "HSE06": {"valence_band_top_eV": -0.27, "conduction_band_bottom_eV": 2.0}}, "host_static_permittivity_in_r²SCAN_principal_values": [10.9, 10.9, 11.0], "r²SCAN": {"moments_and_shares": "within VASP's atomic spheres", "nearest_atoms_of_the_replaced_atom_Å": {"Al": [2.39, 2.39], "In": [2.54, 2.54]}, "by_charge": {"-1": {"no_atom_moved_in_this_functional": true, "nearest_atoms_Å": {"Al": [2.0, 2.0], "In": [2.24, 2.24]}, "guest_off_its_site_Å": 0.04, "largest_move_of_a_host_atom_Å": 0.37, "the_cell's_moment_μB": 0, "highest_filled_orbital": {"eV": -0.27, "percent_on_the_guest": 7}, "lowest_empty_orbital": {"eV": 2.2, "percent_on_the_guest": 2}}}}, "HSE06": {"moments_and_shares": "Hirshfeld's and Voronoi's, in our DFT code", "nearest_atoms_of_the_replaced_atom_Å": {"Al": [2.39, 2.39], "In": [2.54, 2.54]}, "by_charge": {"-1": {"nearest_atoms_Å": {"Al": [2.0, 2.01], "In": [2.23, 2.23]}, "guest_off_its_site_Å": 0.04, "largest_move_of_a_host_atom_Å": 0.36, "the_cell's_moment_μB": 0, "highest_filled_orbital": {"eV": -0.31, "percent_on_the_guest": 7}, "lowest_empty_orbital": {"eV": 2.59, "percent_on_the_guest": 1}}}}, "DD-RSH-CAM": {"moments_and_shares": "Hirshfeld's and Voronoi's, in our DFT code", "nearest_atoms_of_the_replaced_atom_Å": {"Al": [2.39, 2.39], "In": [2.54, 2.54]}, "by_charge": {"0": {"is_settled": false, "nearest_atoms_Å": {"Al": [2.0, 2.01], "In": [2.25, 2.26]}, "guest_off_its_site_Å": 0.06, "largest_move_of_a_host_atom_Å": 0.36, "the_cell's_moment_μB": 1, "moment_on_the_guest_μB": 0.15, "highest_filled_orbital": {"eV": -0.27, "percent_on_the_guest": 3}, "lowest_empty_orbital": {"eV": 0.22, "percent_on_the_guest": 12}}, "-1": {"is_settled": false, "no_atom_moved_in_this_functional": true, "nearest_atoms_Å": {"Al": [2.0, 2.0], "In": [2.24, 2.24]}, "guest_off_its_site_Å": 0.04, "largest_move_of_a_host_atom_Å": 0.37, "the_cell's_moment_μB": 0, "highest_filled_orbital": {"eV": -0.31, "percent_on_the_guest": 6}, "lowest_empty_orbital": {"eV": 2.71, "percent_on_the_guest": 1}}}}}, "structure": {"host": {"relaxed_in": "r²SCAN", "relaxed_by": "our DFT code", "cell": {"a": 4.016, "c": 5.694}, "sites": [["In", "1a", 0, 0, 0], ["Al", "1c", 0.5, 0.5, 0.5], ["P", "2g", 0, 0.5, 0.2724]], "starting_structure": "a calculated one, made by putting other elements into a structure from the Materials Project or the Crystallography Open Database and relaxing it with the learned potential PET-OMat"}, "defect_in_r²SCAN": {"supercell_vectors_Å": [[-4.016, -8.033, -5.694], [4.016, -8.033, 5.694], [-8.033, 4.016, 5.694]], "the_16_nearest_atoms_from_the_guest_by_charge_Å": {"-1": [["Al", 1.7, 0.0, 1.06], ["Al", -1.7, 0.0, 1.07], ["In", 0.01, 1.77, -1.36], ["In", 0.01, -1.77, -1.37], ["P", 1.97, -1.98, 2.49], ["P", 1.97, 1.97, 2.49], ["P", -1.98, 1.97, 2.5], ["P", -1.98, -1.97, 2.49], ["P", 3.91, -0.02, -0.04], ["P", -3.92, 0.02, 0.01], ["P", -0.01, -4.0, -0.06], ["P", 0.02, 4.0, -0.05], ["P", -1.94, -1.98, -3.08], ["P", -1.94, 1.99, -3.08], ["P", 1.94, 1.99, -3.08], ["P", 1.95, -1.99, -3.09]]}}}, "notes": {"on all the methods": ["Charges from +3 to −1 were calculated, in a supercell of 48 atoms whose images lie 10.6 Å apart. There, at one mean-value k-point, away from Γ, VASP relaxed 30 defect structures with PBEsol, and then, with r²SCAN, the best at each charge that the defect held. A relaxation stops, often at its first step in the second functional, once it is predicted to gain under 4 meV more in the first or 8 meV in the second (16 after its first step), and that gain is counted. One that runs out of steps may have up to 50 meV left. The size correction (after Kumagai and Oba) uses a static permittivity of 10.9 to 11.0 by axis. Of the structures in PBEsol, 4 began from random distortions, at a charge of −1. Where PBEsol left other forms near the best there, the lowest few were relaxed in r²SCAN too. Last, one in PBEsol began from the best structure of a nearby charge. That stage found no clearly lower state that is counted.", "Every value leaves out spin–orbit coupling, which in r²SCAN narrows the host's gap by 0.05 eV (3%).", "The host was relaxed with its symmetry kept. On a coarser k-mesh that both codes took, VASP's gap with the supercell's PAW files differs from our DFT code's in HSE06 by +0.003 eV (+0.1%), and in DD-RSH-CAM by +0.011 eV (+0.5%).", "DD-RSH-CAM's share of exact exchange comes from the electronic permittivity in r²SCAN, and wasn't made self-consistent. Fitted to the screening in the random-phase approximation on r²SCAN's bands, its inverse range is 1.22 Å⁻¹.", "The search can still miss a lower structure. In 91 settled defects of a random sample, twelve further random starting structures at each charge that they held lowered the least energy at some Fermi level by over 0.1 eV in 11, in r²SCAN's first supercell. The median of those falls was 0.4 eV (17% of the gap), and the largest 1.9 eV. Counting unstable charges too, 27 of 424 states fell by over 0.1 eV. This record's values include no such further random structures.", "To scale any error here, 0.1 eV is 4.4% of this crystal's gap in HSE06. The tests and other runs of ours that the methods' notes cite mostly used earlier builds of the programs."], "on r²SCAN": ["Aligned by the mean electrostatic potential, HSE06's valence-band top lies 0.27 eV below r²SCAN's, and its conduction-band bottom 0.08 eV above r²SCAN's, whose gap is 1.92 eV with the supercell's settings. Unless it is said below, a deep level stays put while those edges move, so its depth changes by that edge's shift.", "With r²SCAN, VASP also relaxed the states that are stable or nearly so in a larger supercell, of 96 atoms whose images lie 13.9 Å apart, and corrected them likewise. That changed their energies by −0.03 eV at −1. The results include those changes, while the structures are the first cell's. Any other charge takes the change of the nearest one that was repeated. Counting from the valence-band top, the first cell alone gave (0/−1) shallow, about 0.057 eV from the valence-band top by a hydrogen-like model.", "The level (0/−1) is shallow: no deeper state of its hole was found by a search that began in PBEsol, and a hydrogen-like model with a calculated band mass of 0.5 free-electron masses binds it by roughly 0.057 eV.", "At a charge of −1, it has 2 Al at 2.00 Å and 2 In at 2.24 Å, where P had 2 Al at 2.39 Å and 2 In at 2.54 Å.", "These energies put the crystal 14 meV per atom above its competing phases of other formulas, which is within the functional's error, so it is taken as level with them, which narrows the chemical potentials' range or fixes them.", "With the Fermi level at the valence-band top, the formation energy is 4.03 eV at a charge of +3, 3.78 eV at +2 and 3.79 eV at +1. By these runs those charges are never stable, and in a larger cell the defect may not keep them.", "The chemical potentials rest on energies at 0 K in r²SCAN, by our DFT code, of the elements, the host and any competing phases, each relaxed within its symmetry and searched for lower magnetic states in small cells. Those phases were picked from lists of known and predicted crystals by earlier calculations and learned potentials' estimates, so one may have been missed. Unmeasured cells that seem to be only the host with a little of the guest weren't counted.", "Only the nearest neighbours are listed, so longer bonds may be left out."], "on HSE06": ["Our DFT code then relaxed the perfect cell and six of the defect's structures in HSE06, on the same lattice. The perfect cell's atoms hardly moved. The valence-band top and the gap of 2.27 eV are HSE06's by our DFT code for the crystal's own cell, whose atoms were relaxed likewise, but on a k-mesh and with its symmetry kept. That hardly changed the gap.", "At each structure's end our DFT code searched for a lower electronic state, with the net spin free. The atoms were held in that search, so it can miss a state that is lower only once they have moved. For the states that count it found none more than 0.03 eV lower.", "With r²SCAN, VASP also relaxed the states that are stable or nearly so in a larger supercell, of 96 atoms whose images lie 13.9 Å apart, and corrected them likewise. That changed their energies by −0.03 eV at −1. HSE06 wasn't run in that cell, and its energies at those charges are given the same changes. Any other charge takes the change of the nearest one that was repeated.", "As the Fermi level rises through the gap, the defect's charge goes from 0 to −1. (0/−1) is shallow: no deeper state of its hole was found, and a hydrogen-like model with a calculated band mass of 0.5 free-electron masses binds it by roughly 0.057 eV. No positive state was found to be stable in the gap (though the crossing (+1/−1) lies only 0.42 eV inside the valence band).", "Counting from the valence-band top, the study from r²SCAN's energies, in the same gap, has (0/−1) shallow, about 0.057 eV from the valence-band top by a hydrogen-like model.", "At a charge of −1, it has 2 Al at 2.01 Å and 2 In at 2.23 Å, where P had 2 Al at 2.39 Å and 2 In at 2.54 Å.", "The defect's own relaxation in HSE06 gained 0.01 eV at +3, 0.01 eV at +2, 0.01 eV at +1, 0.01 eV at 0 and 0.01 eV at −1.", "A shallow level's depth isn't the hybrid's own, since the model takes the mass and permittivity that the study in r²SCAN used.", "Only the nearest neighbours are listed, so longer bonds may be left out."], "on DD-RSH-CAM": ["Our DFT code then relaxed the perfect cell and six of the defect's structures in DD-RSH-CAM, on the same lattice. The perfect cell's atoms moved by up to 0.01 Å, which gained 0.00 eV, and the defect's structures were given the same moves beforehand. The valence-band top and the gap of 2.38 eV are DD-RSH-CAM's by our DFT code for the crystal's own cell, whose atoms were relaxed likewise, but on a k-mesh and with its symmetry kept. That hardly changed the gap. DD-RSH-CAM's share of exact exchange falls from 100% at short range to 12% at long range, which is the inverse of the crystal's electronic permittivity, and is half way between at 0.4 Å.", "At each structure's end our DFT code searched for a lower electronic state, with the net spin free. The atoms were held in that search, so it can miss a state that is lower only once they have moved. For the states that count it found none more than 0.03 eV lower.", "With r²SCAN, VASP also relaxed the states that are stable or nearly so in a larger supercell, of 96 atoms whose images lie 13.9 Å apart, and corrected them likewise. That changed their energies by −0.03 eV at −1. DD-RSH-CAM wasn't run in that cell, and its energies at those charges are given the same changes. Any other charge takes the change of the nearest one that was repeated.", "Its levels in DD-RSH-CAM aren't settled, since at a charge of 0 a carrier has a wide orbital, which in so small a cell gains up to 0.2 eV too much by exchange with itself.", "Counting from the valence-band top, the study from r²SCAN's energies, in HSE06's gap of 2.3 eV, has (0/−1) shallow, about 0.057 eV from the valence-band top by a hydrogen-like model.", "These further numbers aren't settled. By DD-RSH-CAM's own states, at +3, +2, +1, 0 and −1, (0/−1) lies 0.07 eV above the valence-band top. The energy of so spread a hole depends on the cell. At its one k-point, the perfect crystal's highest filled level lies 0.41 eV below the valence-band top, and the hole gains up to 0.21 eV by exchange with itself."]}, "run_times": ["HSE06 single point, with a search for lower states, in our DFT code (48 atoms): 112 s on 8 vCPUs (AMD EPYC).", "HSE06 relaxation, with a search for lower states, in our DFT code, 7 runs (48 atoms): 157 to 679 s each on 8 vCPUs (AMD EPYC, Intel Xeon).", "HSE06 band edges of the host in our DFT code, 2 runs (4 atoms): 9 to 10 s each on 16 vCPUs (Intel Xeon).", "HSE06 relaxation of the host's own cell in our DFT code (4 atoms): 10 s on 8 vCPUs (Intel Xeon).", "DD-RSH-CAM single point, with a search for lower states, in our DFT code (48 atoms): 168 s on 8 vCPUs (AMD EPYC).", "DD-RSH-CAM relaxation, with a search for lower states, in our DFT code, 7 runs (48 atoms): 78 to 1,228 s each on 8 vCPUs (AMD EPYC, Intel Xeon).", "DD-RSH-CAM band edges of the host in our DFT code, 2 runs (4 atoms): 7 to 12 s each on 16 vCPUs (AMD EPYC, Intel Xeon).", "DD-RSH-CAM relaxation of the host's own cell in our DFT code (4 atoms): 28 s on 8 vCPUs (Intel Xeon).", "HSE06 single point of a reference in our DFT code, 2 runs (4 atoms): 16 s each on 8 vCPUs (AMD EPYC).", "r²SCAN single point, with a search for lower states, in our DFT code, 2 runs (48 atoms): 82 to 123 s each on 8 vCPUs (Intel Xeon).", "r²SCAN single point of a reference in our DFT code, 2 runs (4 atoms): 3 to 4 s each on 8 vCPUs (AMD EPYC)."]}